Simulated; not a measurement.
{"formula": "CaHgSi", "space_group": "Cmcm", "property": "relaxed structure and formation energy", "method": {"name": "r²SCAN", "program": "our DFT code", "known_error": "On alloys and other crystals with few anions or none in our tests, it missed measured formation enthalpies by 0.05 eV per atom and volumes by 1.5% on average. Its competing phases and elements may have used any of our builds. Put on one zero, their energies agreed within 0.13 meV per atom in nine of ten, but about one magnetic run in fifty ended in another state."}, "notes": ["A learned potential took the relaxation's first steps, and DFT finished it. No distortion of lower symmetry was looked for, except any that an order of spins or orbitals brings, so the crystal may be unstable against one.", "The values with spin–orbit coupling rest on a further run, with no atom moved. All the others leave it out. In our tests on six compounds, our DFT code and VASP differed by 0.01 eV per atom on average in the coupling's effect on the formation energy.", "The hull is built from a list of measured and predicted phases of these elements, in the same method. Most of those were relaxed by a learned potential and then loosely by DFT, which in a few left the potential's cell as it was.", "The states at the Fermi level are averaged over about 0.1 eV."], "values": {"formation_energy_eV_per_atom": -0.465, "energy_above_hull_meV_per_atom": 15, "cohesive_energy_eV_per_atom": 2.87, "band_gap_eV": 0.0, "states_at_fermi_level_per_eV_per_atom": 0.32, "unenhanced_sommerfeld_coefficient_mJ_per_K2_per_mol_of_atoms": 0.76, "density_g_per_cm3": 6.4, "volume_Å3_per_atom": 23.25, "magnetic_order": "none", "formation_energy_with_spin_orbit_eV_per_atom": -0.483, "band_gap_with_spin_orbit_eV": 0.0, "states_at_fermi_level_with_spin_orbit_per_eV_per_atom": 0.32, "dimensions_of_bonding": 3, "is_polar": false, "nearest_neighbours_Å": {"Si–Si": 2.38, "Hg–Si": 2.78, "Ca–Si": 3.07}, "neighbours": {"Ca": "6 Si (4 at 3.07 and 2 at 3.20 Å) and 5 Hg (1 at 3.10 and 4 at 3.47 Å)", "Hg": "1 Si at 2.78 Å, 5 Ca (1 at 3.10 and 4 at 3.47 Å) and 4 Hg at 3.18 Å", "Si": "2 Si at 2.38 Å (108° apart), 1 Hg at 2.78 Å and 6 Ca (4 at 3.07 and 2 at 3.20 Å)"}, "shortest_distances_of_other_pairs_Å": {"Ca–Ca": 3.77}, "lowest_mixture_of_other_formulas": [{"formula": "CaHg2", "space_group": "P6/mmm", "share_of_atoms": 0.5, "formation_energy_eV_per_atom": -0.528, "structure_is_from": "the Materials Project"}, {"formula": "CaSi2", "space_group": "R-3m", "share_of_atoms": 0.5, "formation_energy_eV_per_atom": -0.431, "structure_is_from": "the Materials Project"}], "energy_above_that_mixture_meV_per_atom": 15}, "structure": {"cell": {"a": 4.409, "b": 16.4, "c": 3.858}, "sites": [["Ca", "4c", 0, 0.0989, 0.25], ["Hg", "4c", 0, 0.288, 0.25], ["Si", "4c", 0, 0.4576, 0.25]], "relaxed_in": "r²SCAN", "before_relaxation": {"source": "a calculated one from the Alexandria database", "space_group": "Cmcm", "cell": {"a": 4.423, "b": 16.586, "c": 3.865}, "sites": [["Ca", "4c", 0, 0.0977, 0.25], ["Hg", "4c", 0, 0.289, 0.25], ["Si", "4c", 0, 0.4577, 0.25]]}}, "notes_on_the_results": {"notes": ["The formation energy is relative to fcc Ca, solid Hg and diamond Si.", "Learned potentials relaxed some other structures of this formula and put them higher, and DFT didn't calculate them, so one may still be lower. The nearest are in space groups P6_3mc and P6_3/mmc, and are estimated to lie about 30 and 30 meV per atom higher.", "The relaxed crystal is itself among the listed phases, one from Alexandria.", "No lower state came from starting with parallel spins."]}, "run_times": {"relaxation_and_ground_state": ["The learned potential PET-MAD, first guess at the structure, which DFT may not use (6 atoms): 11 s on 4 vCPUs (AMD EPYC).", "Our DFT code, r²SCAN single point, 5 runs (6 atoms): from 12 s (64 k-points, spin-polarised) to 26 s (640 k-points) on 4 vCPUs (Intel Xeon), summing to 85 s.", "Our DFT code, r²SCAN relaxation (6 atoms, 270 k-points, 4 steps): 24 s on 4 vCPUs (Intel Xeon).", "Our DFT code, r²SCAN relaxation (6 atoms, 640 k-points, 4 steps): 5 s on 16 vCPUs (AMD EPYC).", "Our DFT code, r²SCAN single point with band energies (6 atoms, 320 k-points, bands at 286 k-points): 8 s on 16 vCPUs (Intel Xeon).", "Our DFT code, r²SCAN single point with density of states (6 atoms, 160 k-points, 1,280-point k-mesh for the density of states): 23 s on 4 vCPUs (Intel Xeon).", "Our DFT code, r²SCAN+SOC single point with density of states (6 atoms, 160 k-points, 1,280-point k-mesh for the density of states): 28 s on 16 vCPUs (Intel Xeon).", "Together these used 20 vCPU-minutes."]}}